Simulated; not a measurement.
{"material": "amorphous P₁O₂.₁₄N₀.₂₄ on monolayer MoS₂", "family": "amorphous insulators on monolayer channels", "design": {"channel": "MoS2", "host": "P", "guest": null, "share": 0.1, "nitrogen": 0.1}, "what": "one periodic stack of amorphous P₁O₂.₁₄N₀.₂₄ and monolayer MoS₂, with two interfaces", "formula": "Mo12H8N9O83P37S24", "method": "A stack is periodic, with one perfect trigonal prismatic sheet of 12 formula units between the two faces of a film of the insulator. The film was melted and quenched alone by the learned potential PET-MAD, with every mass set to 25 u, and four hydrogens on each face, which extra anions balance (two H₂O in an oxide). Restraints kept it within 21 Å, the anions apart, and each hydrogen on an anion near its face. That potential, with D3's dispersion, laid the sheet on the film and set the stack's height. Then r²SCAN+rVV10 relaxed its atoms for up to about eight steps at Γ, and r²SCAN at one other k-point lined up the sheet and the film's middle by the potentials at their atoms. The insulator's edges are medians over 4 cells of the glass alone, which PET-MAD quenched and r²SCAN relaxed. They are from PBE0 with 1/ε∞ of exact exchange, in one snapshot of PET-MAD's zero-point and 300 K vibrations. The sheet is cut from the 2H crystal, as r²SCAN+rVV10 relaxes that. Its edges are the free sheet's in HSE06, each moved as spin–orbit coupling moves r²SCAN's. The code is our DFT code, but for the crystal, the spin–orbit shifts and the glass's ε∞, which are VASP's.", "check_against_measurements": {"summary": "This method failed its check, against 20 barriers for holes by photoemission on MoS₂ and WS₂ of one or more layers. A change of insulator was 1.31 eV off (root mean square), where 0.5 was allowed and predicting no change gives 1.28. The values were 1.0 eV off, and the worst, one each of TiO₂ and ZnO, 2.5 eV. Three changes of channel on silica were 0.95 eV off, against 0.57. Six conduction edges by internal photoemission were from 0.4 eV too low to 1.4 eV too high. These figures are from before hydrogen was tethered to the anions in the melt. The channel's gap, which the barrier for electrons subtracts, is unchecked, as are the density, the permittivity and the bonds.", "properties": {}}, "caveats": ["The barriers rest on the dipoles of the film's faces, which the potential and the assumed amount of hydrogen set, and the standard errors leave that out. The potential feels no long-range field, and nothing keeps a film unpolarised. So a stack's barriers are for the film's middle, between faces whose own can differ by 2 eV. An insulator that is grown on a sheet may meet it quite differently, and its screening of the sheet's gap isn't included.", "A stack has a gap if r²SCAN gives it over 0.3 eV at its one k-point. The others are averaged in, and the mean is unsound if they are the majority.", "By our own rule, a cell is partly crystallised if its cations' strongest Bragg peak is over half a perfect crystal's. Glassy ones have 0.15 to 0.4 of it, and some lie between.", "The hybrid's gaps of these glasses can miss those of real films by about 2 eV either way. Silica's is 9.9 eV against a measured 8.9 (Afanas'ev and Stesmans, 2000).", "The quick quench leaves defects in some films, such as molecules of water, or silicon with under four anions."], "this_stack": {"electron_barrier_ev": null, "hole_barrier_ev": null, "r2scan_gap_at_one_k_point_ev": 0.056}, "mean_of_all_stacks": {"electron_barrier_ev": null, "hole_barrier_ev": null, "percent_with_a_gap": 43.75}, "partly_crystallised": false, "strongest_bragg_peak_of_the_cations": 0.175, "closest_pair_across_without_hydrogen": {"atoms": "S–P", "angstrom": 2.53}, "hydrogens_on_no_anion": 0, "oxygens_with_two_or_more_hydrogens": 3, "quench_ps": 15.6, "structure_from_learned_potential": {"lattice_angstrom": [[11.0, 0.0, 0.0], [-5.5, 9.526, 0.0], [0.0, 0.0, 28.568]], "sites_fractional": [["Mo", 0.1738, 0.6825, 0.0604], ["S", 0.8401, 0.3493, 0.006], ["S", 0.8392, 0.3478, 0.1146], ["Mo", 0.3397, 0.0141, 0.0602], ["S", 0.0065, 0.6822, 0.0064], ["S", 0.0066, 0.6821, 0.1149], ["Mo", 0.1733, 0.1815, 0.0598], ["S", 0.8389, 0.8473, 0.0058], ["S", 0.8392, 0.8482, 0.1147], ["Mo", 0.3408, 0.5155, 0.0603], ["S", 0.006, 0.1817, 0.0057], ["S", 0.0065, 0.1816, 0.1144], ["Mo", 0.5063, 0.848, 0.06], ["S", 0.1747, 0.5163, 0.0062], ["S", 0.1735, 0.5167, 0.1143], ["Mo", 0.507, 0.3479, 0.0601], ["S", 0.1727, 0.0142, 0.0055], ["S", 0.1733, 0.0158, 0.1144], ["Mo", 0.6726, 0.6811, 0.0603], ["S", 0.3405, 0.3484, 0.0057], ["S", 0.3403, 0.3477, 0.1143], ["Mo", 0.8387, 0.0142, 0.0601], ["S", 0.507, 0.6816, 0.0057], ["S", 0.5068, 0.6828, 0.1145], ["Mo", 0.6726, 0.1808, 0.06], ["S", 0.3398, 0.8478, 0.0057], ["S", 0.3401, 0.8483, 0.1148], ["Mo", 0.8393, 0.5149, 0.0605], ["S", 0.5063, 0.181, 0.0058], ["S", 0.5067, 0.1814, 0.1146], ["Mo", 0.006, 0.8484, 0.0604], ["S", 0.6732, 0.5149, 0.0059], ["S", 0.6722, 0.5145, 0.1148], ["Mo", 0.0068, 0.3488, 0.0602], ["S", 0.6725, 0.0144, 0.0056], ["S", 0.6721, 0.015, 0.1144], ["P", 0.7883, 0.7747, 0.7233], ["O", 0.8056, 0.6284, 0.5352], ["P", 0.0275, 0.0188, 0.8588], ["O", 0.5649, 0.3331, 0.5374], ["P", 0.966, 0.2059, 0.8062], ["O", 0.1687, 0.9109, 0.2164], ["P", 0.2373, 0.4766, 0.8164], ["P", 0.6537, 0.5336, 0.3335], ["O", 0.9512, 0.5799, 0.3731], ["N", 0.0803, 0.3241, 0.5088], ["O", 0.9849, 0.1117, 0.5714], ["O", 0.715, 0.4799, 0.6066], ["P", 0.0719, 0.8388, 0.5915], ["N", 0.5843, 0.5195, 0.4634], ["O", 0.0599, 0.0529, 0.4601], ["O", 0.702, 0.6147, 0.7131], ["O", 0.5663, 0.3735, 0.3477], ["O", 0.8461, 0.7892, 0.7762], ["O", 0.1879, 0.9349, 0.7027], ["P", 0.3515, 0.9543, 0.3458], ["O", 0.1941, 0.1132, 0.8596], ["O", 0.5989, 0.2415, 0.279], ["P", 0.2251, 0.9118, 0.755], ["O", 0.1318, 0.4364, 0.2869], ["N", 0.2435, 0.6345, 0.4151], ["O", 0.9332, 0.4324, 0.6583], ["O", 0.2822, 0.5411, 0.7669], ["O", 0.4132, 0.8678, 0.3702], ["O", 0.832, 0.9285, 0.3029], ["P", 0.5665, 0.6406, 0.2519], ["O", 0.1947, 0.3906, 0.2055], ["O", 0.9435, 0.237, 0.4282], ["O", 0.7461, 0.028, 0.4988], ["O", 0.9518, 0.1986, 0.7495], ["O", 0.8041, 0.2246, 0.6019], ["O", 0.8818, 0.6116, 0.8233], ["O", 0.9519, 0.2323, 0.237], ["O", 0.9929, 0.5941, 0.8996], ["P", 0.1396, 0.64, 0.4504], ["O", 0.226, 0.2686, 0.3606], ["O", 0.0761, 0.7882, 0.7726], ["O", 0.759, 0.9783, 0.2226], ["O", 0.7958, 0.9042, 0.4347], ["O", 0.5473, 0.7845, 0.4705], ["O", 0.0639, 0.3623, 0.5978], ["O", 0.239, 0.0468, 0.7807], ["O", 0.3609, 0.2124, 0.2978], ["O", 0.981, 0.0626, 0.8125], ["O", 0.4399, 0.6506, 0.3591], ["N", 0.0677, 0.0836, 0.7023], ["P", 0.2939, 0.5203, 0.7106], ["P", 0.7415, 0.8768, 0.2623], ["N", 0.4441, 0.544, 0.7012], ["O", 0.9677, 0.8947, 0.385], ["P", 0.5386, 0.4905, 0.7242], ["O", 0.0045, 0.8676, 0.8449], ["O", 0.963, 0.0225, 0.9023], ["P", 0.2195, 0.1983, 0.3173], ["O", 0.6955, 0.6344, 0.371], ["O", 0.9298, 0.4973, 0.5599], ["O", 0.9394, 0.6979, 0.6101], ["P", 0.1631, 0.594, 0.281], ["O", 0.7648, 0.8268, 0.5193], ["P", 0.1008, 0.3198, 0.248], ["O", 0.4034, 0.0774, 0.8503], ["O", 0.2017, 0.841, 0.5822], ["P", 0.0862, 0.9091, 0.3498], ["P", 0.8732, 0.779, 0.5163], ["O", 0.9993, 0.7802, 0.3164], ["O", 0.0808, 0.951, 0.6286], ["O", 0.1396, 0.3132, 0.8094], ["P", 0.485, 0.4407, 0.8277], ["O", 0.3891, 0.2818, 0.8091], ["O", 0.8485, 0.3369, 0.882], ["P", 0.8535, 0.5615, 0.578], ["O", 0.7849, 0.5479, 0.304], ["O", 0.7332, 0.8672, 0.7142], ["O", 0.7275, 0.7339, 0.2365], ["O", 0.4589, 0.3655, 0.6134], ["P", 0.073, 0.2579, 0.5566], ["O", 0.4599, 0.559, 0.217], ["P", 0.3411, 0.6964, 0.3708], ["P", 0.5075, 0.2327, 0.3167], ["O", 0.1129, 0.0317, 0.3161], ["P", 0.3193, 0.1277, 0.8276], ["P", 0.9756, 0.4276, 0.9088], ["O", 0.5718, 0.7776, 0.2729], ["O", 0.2371, 0.7926, 0.8845], ["N", 0.6772, 0.3002, 0.7864], ["O", 0.5725, 0.2183, 0.6161], ["O", 0.2329, 0.6613, 0.2377], ["O", 0.9471, 0.2067, 0.665], ["O", 0.3693, 0.4833, 0.8409], ["O", 0.5779, 0.4623, 0.8663], ["P", 0.9378, 0.6149, 0.3252], ["O", 0.5591, 0.5385, 0.2922], ["P", 0.6942, 0.8806, 0.4778], ["O", 0.3387, 0.8832, 0.7591], ["P", 0.9376, 0.3227, 0.6316], ["O", 0.1852, 0.3445, 0.7082], ["O", 0.5224, 0.354, 0.7137], ["O", 0.4669, 0.1182, 0.3566], ["P", 0.6837, 0.1351, 0.4949], ["P", 0.0643, 0.9543, 0.683], ["O", 0.0042, 0.8732, 0.547], ["O", 0.0083, 0.5752, 0.2845], ["O", 0.6126, 0.1088, 0.5455], ["O", 0.8237, 0.2767, 0.4988], ["P", 0.3485, 0.418, 0.6027], ["O", 0.929, 0.8106, 0.6945], ["O", 0.9193, 0.7859, 0.4652], ["P", 0.0416, 0.2098, 0.7053], ["N", 0.6869, 0.2119, 0.7735], ["O", 0.5871, 0.105, 0.4567], ["O", 0.02, 0.4825, 0.4624], ["O", 0.5478, 0.5219, 0.781], ["O", 0.2356, 0.5908, 0.6839], ["P", 0.9747, 0.321, 0.4706], ["O", 0.1665, 0.235, 0.2715], ["O", 0.1789, 0.5454, 0.8448], ["N", 0.2135, 0.9219, 0.3761], ["N", 0.5755, 0.4254, 0.4474], ["P", 0.9517, 0.9323, 0.4359], ["P", 0.946, 0.7535, 0.805], ["O", 0.3328, 0.9356, 0.2949], ["P", 0.5725, 0.3398, 0.5879], ["P", 0.6345, 0.1101, 0.6012], ["O", 0.2244, 0.6605, 0.3291], ["O", 0.2402, 0.2999, 0.5693], ["H", 0.297, 0.4595, 0.2108], ["H", 0.8346, 0.0797, 0.2285], ["H", 0.2344, 0.9315, 0.2419], ["H", 0.1649, 0.8299, 0.2021], ["H", 0.9375, 0.5909, 0.8707], ["H", 0.0938, 0.6813, 0.8974], ["H", 0.2977, 0.8935, 0.882], ["H", 0.2703, 0.7484, 0.8627]]}, "structure_after_r2scan": {"lattice_angstrom": [[11.0, 0.0, 0.0], [-5.5, 9.526, 0.0], [0.0, 0.0, 28.568]], "sites_fractional": [["Mo", 0.1969, 0.7343, 0.0562], ["S", 0.8638, 0.3998, 0.0012], ["S", 0.8633, 0.3999, 0.1092], ["Mo", 0.3633, 0.0671, 0.0559], ["S", 0.0321, 0.7376, 0.0016], ["S", 0.0296, 0.7335, 0.1107], ["Mo", 0.1971, 0.2343, 0.0556], ["S", 0.8628, 0.8993, 0.0018], ["S", 0.863, 0.9006, 0.1109], ["Mo", 0.3637, 0.5667, 0.056], ["S", 0.0293, 0.2323, 0.0011], ["S", 0.029, 0.2328, 0.1098], ["Mo", 0.5299, 0.9001, 0.0561], ["S", 0.1987, 0.5693, 0.0013], ["S", 0.1965, 0.5666, 0.1104], ["Mo", 0.531, 0.4002, 0.0555], ["S", 0.1965, 0.0669, 0.0014], ["S", 0.1973, 0.0685, 0.1107], ["Mo", 0.6968, 0.7333, 0.0562], ["S", 0.3644, 0.4008, 0.001], ["S", 0.3643, 0.3998, 0.11], ["Mo", 0.8619, 0.066, 0.0557], ["S", 0.5305, 0.7335, 0.0016], ["S", 0.5299, 0.7334, 0.1108], ["Mo", 0.6952, 0.2307, 0.0552], ["S", 0.3633, 0.9003, 0.0014], ["S", 0.3637, 0.9009, 0.1108], ["Mo", 0.8646, 0.5694, 0.0554], ["S", 0.5287, 0.2327, 0.0009], ["S", 0.5309, 0.2335, 0.1102], ["Mo", 0.0301, 0.9012, 0.0564], ["S", 0.6968, 0.5679, 0.0011], ["S", 0.6975, 0.5664, 0.1104], ["Mo", 0.0316, 0.4005, 0.0554], ["S", 0.695, 0.0639, 0.0008], ["S", 0.6964, 0.067, 0.1105], ["P", 0.7759, 0.7562, 0.7269], ["O", 0.8107, 0.6297, 0.5347], ["P", 0.0054, 0.0187, 0.8605], ["O", 0.5837, 0.3242, 0.5358], ["P", 0.9517, 0.2013, 0.8041], ["O", 0.1676, 0.8824, 0.2178], ["P", 0.2221, 0.4772, 0.8173], ["P", 0.6485, 0.5056, 0.3338], ["O", 0.9516, 0.5664, 0.3726], ["N", 0.0887, 0.3387, 0.5042], ["O", 0.0234, 0.1279, 0.5634], ["O", 0.7094, 0.479, 0.6058], ["P", 0.0675, 0.8356, 0.5941], ["N", 0.578, 0.5224, 0.4665], ["O", 0.0653, 0.0574, 0.4494], ["O", 0.6979, 0.5943, 0.7209], ["O", 0.5618, 0.3448, 0.3474], ["O", 0.8292, 0.7816, 0.7802], ["O", 0.1739, 0.9119, 0.711], ["P", 0.3517, 0.9275, 0.3439], ["O", 0.1716, 0.0972, 0.8654], ["O", 0.6038, 0.2177, 0.2795], ["P", 0.2049, 0.8904, 0.7647], ["O", 0.1259, 0.4087, 0.2869], ["N", 0.2321, 0.6084, 0.4168], ["O", 0.9313, 0.4089, 0.6574], ["O", 0.2608, 0.5302, 0.7665], ["O", 0.4079, 0.8414, 0.3717], ["O", 0.8232, 0.9053, 0.3043], ["P", 0.5574, 0.6164, 0.2532], ["O", 0.182, 0.3721, 0.2034], ["O", 0.9446, 0.262, 0.4242], ["O", 0.7578, 0.0306, 0.49], ["O", 0.9516, 0.2014, 0.7468], ["O", 0.822, 0.2063, 0.5983], ["O", 0.8513, 0.6014, 0.8311], ["O", 0.949, 0.1986, 0.2397], ["O", 0.9602, 0.5601, 0.9068], ["P", 0.1271, 0.6372, 0.4442], ["O", 0.2296, 0.2461, 0.3575], ["O", 0.0519, 0.7764, 0.7816], ["O", 0.7376, 0.9546, 0.226], ["O", 0.7976, 0.8895, 0.4308], ["O", 0.5502, 0.7866, 0.4663], ["O", 0.0787, 0.368, 0.5944], ["O", 0.2251, 0.0304, 0.7881], ["O", 0.3601, 0.1792, 0.2962], ["O", 0.9761, 0.0632, 0.811], ["O", 0.4364, 0.6254, 0.3638], ["N", 0.0573, 0.0633, 0.7099], ["P", 0.2914, 0.5019, 0.7121], ["P", 0.7287, 0.8538, 0.2645], ["N", 0.4472, 0.5377, 0.7112], ["O", 0.9665, 0.8681, 0.3832], ["P", 0.5336, 0.4743, 0.7324], ["O", 0.9694, 0.8612, 0.851], ["O", 0.9374, 0.0394, 0.9003], ["P", 0.222, 0.1755, 0.3142], ["O", 0.6901, 0.6037, 0.3721], ["O", 0.9246, 0.4895, 0.5614], ["O", 0.937, 0.6917, 0.6111], ["P", 0.1614, 0.5676, 0.282], ["O", 0.7646, 0.8252, 0.5163], ["P", 0.0981, 0.2948, 0.2471], ["O", 0.3928, 0.0779, 0.8587], ["O", 0.1989, 0.8444, 0.5828], ["P", 0.0822, 0.8873, 0.346], ["P", 0.8757, 0.7809, 0.5172], ["O", 0.9931, 0.7576, 0.3131], ["O", 0.0745, 0.9385, 0.635], ["O", 0.1201, 0.3129, 0.8132], ["P", 0.4624, 0.4262, 0.8343], ["O", 0.3614, 0.2692, 0.8147], ["O", 0.8463, 0.2952, 0.8914], ["P", 0.849, 0.5557, 0.5784], ["O", 0.7807, 0.5212, 0.304], ["O", 0.7172, 0.8433, 0.7144], ["O", 0.7172, 0.7126, 0.2377], ["O", 0.4472, 0.3176, 0.612], ["P", 0.1071, 0.2776, 0.5511], ["O", 0.4499, 0.5353, 0.2187], ["P", 0.3351, 0.6697, 0.3735], ["P", 0.5077, 0.2052, 0.3161], ["O", 0.1066, 0.0103, 0.3127], ["P", 0.3012, 0.1165, 0.8349], ["P", 0.9617, 0.3966, 0.9212], ["O", 0.5608, 0.7503, 0.2764], ["O", 0.1775, 0.7794, 0.8771], ["N", 0.6575, 0.2865, 0.8005], ["O", 0.6012, 0.2175, 0.6143], ["O", 0.2351, 0.6371, 0.2396], ["O", 0.9759, 0.2016, 0.6607], ["O", 0.3538, 0.4814, 0.8413], ["O", 0.5401, 0.4389, 0.8764], ["P", 0.9352, 0.594, 0.324], ["O", 0.5541, 0.5124, 0.2928], ["P", 0.6982, 0.8784, 0.4731], ["O", 0.3118, 0.8531, 0.7705], ["P", 0.9522, 0.3138, 0.6276], ["O", 0.1957, 0.3261, 0.7136], ["O", 0.5129, 0.3358, 0.7224], ["O", 0.4676, 0.0904, 0.3556], ["P", 0.6878, 0.1324, 0.4935], ["P", 0.0552, 0.9356, 0.6893], ["O", 0.9956, 0.8747, 0.5518], ["O", 0.007, 0.5511, 0.285], ["O", 0.6218, 0.0892, 0.5445], ["O", 0.8246, 0.2752, 0.499], ["P", 0.3788, 0.431, 0.6015], ["O", 0.9181, 0.7917, 0.699], ["O", 0.9344, 0.7933, 0.4674], ["P", 0.0477, 0.1998, 0.7062], ["N", 0.6891, 0.2192, 0.7823], ["O", 0.5867, 0.1063, 0.4571], ["O", 0.0093, 0.4943, 0.4663], ["O", 0.5458, 0.5052, 0.7897], ["O", 0.2329, 0.5627, 0.6808], ["P", 0.976, 0.3315, 0.4696], ["O", 0.182, 0.2233, 0.2678], ["O", 0.169, 0.5519, 0.845], ["N", 0.211, 0.8992, 0.3711], ["N", 0.4952, 0.4268, 0.4501], ["P", 0.9561, 0.9248, 0.4321], ["P", 0.9204, 0.7433, 0.8129], ["O", 0.343, 0.9076, 0.293], ["P", 0.5743, 0.3264, 0.5865], ["P", 0.6503, 0.1029, 0.6004], ["O", 0.2207, 0.6311, 0.3307], ["O", 0.2707, 0.341, 0.5574], ["H", 0.2841, 0.4423, 0.2077], ["H", 0.819, 0.0539, 0.2299], ["H", 0.2424, 0.8924, 0.2384], ["H", 0.1499, 0.8037, 0.1984], ["H", 0.8994, 0.5504, 0.8793], ["H", 0.0546, 0.6497, 0.9019], ["H", 0.2576, 0.8639, 0.8892], ["H", 0.2156, 0.7273, 0.8608]]}, "definitions": "The barrier for holes is the channel's valence edge less the insulator's, and that for electrons is the insulator's conduction edge less the channel's. By our own rule, the glass's valence edge passes over one filled level for every 20 anions, which in oxides usually puts it 0.2 to 0.7 eV under the highest, and with nitrogen can put it further. Its conduction edge passes over up to as many empty levels that are spread over fewer than ten atoms.", "notes_on_the_results": {"why_null": "Most of this design's stacks have no gap, so charge can cross their interfaces and pin the line-up. The mean barriers are left null, as are those of each stack with no gap."}, "run_times": ["r²SCAN and HSE06 on the channel in our DFT code, 2 runs (3 to 12 atoms): 8 to 30 s each on 16 vCPUs (AMD EPYC, Intel Xeon).", "melt, quench and vibrations of the glass with PET-MAD, 6 runs (115 atoms): 1,892 to 2,780 s each on 4 vCPUs (AMD EPYC).", "r²SCAN relaxation of the glass in our DFT code, 4 runs (115 atoms): 360 to 850 s each on 16 vCPUs (AMD EPYC, Intel Xeon).", "levels of the glass in our DFT code, once with HSE06 and twice with dielectric-dependent PBE0, 4 runs (115 atoms): 270 to 405 s each on 16 vCPUs (AMD EPYC).", "r²SCAN relaxation of the glass in our DFT code, with no result, 2 runs: 661 to 1,967 s each on 16 vCPUs (AMD EPYC).", "melt and quench of the film with PET-MAD, 16 runs (137 atoms): 954 to 2,561 s each on 4 vCPUs (AMD EPYC, Intel Xeon).", "relaxation of the sheet on the film with PET-MAD and D3, 16 runs (173 atoms): 569 to 816 s each on 4 vCPUs (AMD EPYC).", "r²SCAN+rVV10 relaxation of the stack in our DFT code, 16 runs (173 atoms): 70 to 200 s each on 16 vCPUs (AMD EPYC, Intel Xeon)."]}